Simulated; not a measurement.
{"material": "amorphous SiO₂/largely crystalline HfO₂ with an oxide layer of 50% La and 50% U", "family": "dipole layers between amorphous silica and largely crystalline hafnia", "design": {"dopant": "U", "codopant": "La", "share": 50}, "added_cations_1e14_per_cm2": {"La": 3.63, "U": 3.63}, "method": "Learned potentials made this structure. NEP89 quenched the two films, and PET-MAD relaxed them, and then, with every mass set to 25 u, melted the middle of the stack at 5000 K, held it at 3200 K for 4.5 ps, cooled it to 1400 K in 9 ps and then to 100 K, and relaxed it. r²SCAN at 500 eV (PAW, Γ point, dipole correction) then relaxed it for up to 12 steps, towards 0.12 eV/Å. Atoms tagged 0 stayed where the potentials put them, and those tagged 2 moved as one body. The undoped stacks' and crystalline oxides' values were calculated beforehand in the DFT code, with the same PAW files. A threshold shift is the vacuum step of a blank, which is the same stack with a layer of HfO₂, less this stack's.", "check_against_measurements": "This method missed its check: for six elements, differences between mean shifts were 0.32 V off, where 0.25 was allowed and predicting no change gives 0.44. That supports a large change's direction, and not its size. The other quantities are unchecked. No measured shift was compared for U.", "limits": "There is no silicon channel, gate metal or fixed charge, and the layer was put at the interface by hand. The potentials have no explicit long-range electrostatics. PET-MAD's energies favour large dipoles more than r²SCAN's do, so it probably exaggerates differences between layers. The slab's free faces can set its gap. The melt's height is fixed by an assumed volume for each oxide, which the added thickness mostly repeats.", "note": "This is one small glass. Its step scatters from glass to glass by 0.6 to 1.2 V, depending on the layer, so only the mean of many is a prediction. A state's shares are as the DFT code divides it among the atoms, and another division would give other shares.", "zero_of_the_shifts": "The blank only adds HfO₂ to HfO₂, which should shift nothing, yet its vacuum step lies 0.26 ± 0.05 V from that of the stack with no layer, for an unknown cause. So the zero of these shifts is unsure by about that much, and those from the blank were mostly more negative than the measured ones.", "threshold_shift_of_all_cells_V": {"mean": -0.339, "standard_error": 0.064, "cells": 125, "mean_from_the_stack_with_no_layer": -0.081}, "r2SCAN": {"vacuum_step_hafnia_less_silica_eV": -1.258, "slab_gap_eV": 1.584, "highest_filled_state_shares": {"Si": 0.02, "O": 0.88, "Hf": 0.01, "La": 0.01, "U": 0.08}, "lowest_empty_state_shares": {"Si": 0.0, "O": 0.13, "Hf": 0.01, "La": 0.0, "U": 0.86}, "threshold_shift_V": -0.25, "largest_force_left_eV_per_angstrom": 0.066, "dopants": {"La": {"effective_coordination_number": 5.58, "oxygen_bond_angstrom": 2.467, "share_of_its_oxygens_on_Si": 0.62, "share_of_its_oxygens_on_Hf": 0.48}, "U": {"effective_coordination_number": 4.82, "oxygen_bond_angstrom": 2.043, "share_of_its_oxygens_on_Si": 0.2, "share_of_its_oxygens_on_Hf": 0.55}}, "Si_O_Si_bridges": 40, "oxygens_on_one_Si": 16, "O_O_bonds": 0}, "structure_from_the_learned_potentials": {"cell_angstrom": [10.5, 10.5, 30.0], "elements": "Si O O O O O O Si O Si O O Si O Si Si O O O O O O O Si O Si Si Si O Si O O Si O Si O O O Si Si O O O O O O Si Si O O O O O O Si Si O O O O O Si Si O O O O Si O Si O Si O Hf Hf O Hf Hf Hf O O Hf Hf O O Hf Hf O Hf O O O O O O O Hf O Hf Hf O O O Hf O O O O O O Hf O O Hf O O O Hf O O O Hf O O O Hf O Hf O O O O O O O Hf Hf O Hf Hf O O O O O La O O O U O La U O La O O O La O O U O O U O O O O O", "tags": "00010101010100010110011010101001110000010110100111100011001011001011111012222121222122121121212221111221221122111111122222211221112121211221211111111111111111111111111111", "positions_angstrom": [[4.192, 7.309, 6.314], [10.113, 2.678, 6.99], [5.676, 0.878, 5.192], [3.796, 3.228, 10.078], [7.445, 2.252, 6.698], [4.222, 4.476, 12.253], [2.158, 2.069, 6.469], [5.282, 8.208, 11.976], [2.629, 6.923, 6.087], [6.547, 6.815, 16.336], [1.363, 6.406, 8.415], [2.456, 5.411, 10.723], [7.486, 5.762, 8.649], [6.693, 7.176, 8.536], [5.198, 10.013, 6.011], [8.762, 0.309, 9.825], [8.448, 8.192, 6.448], [7.732, 5.767, 10.249], [0.975, 9.589, 12.117], [10.499, 6.681, 6.047], [5.989, 3.708, 5.324], [1.931, 1.592, 11.05], [1.161, 7.611, 10.544], [3.377, 1.341, 7.265], [6.331, 2.408, 12.178], [1.363, 6.176, 6.787], [0.679, 0.569, 11.504], [5.959, 2.256, 6.075], [5.178, 6.487, 17.132], [1.162, 3.162, 7.15], [6.44, 9.789, 7.033], [9.254, 7.915, 11.485], [1.196, 6.113, 9.975], [8.475, 2.855, 13.422], [8.837, 1.728, 7.295], [5.156, 6.067, 5.955], [8.263, 9.516, 8.851], [6.666, 4.734, 7.695], [5.213, 7.354, 9.152], [9.718, 4.505, 11.764], [4.788, 8.552, 5.408], [8.059, 0.768, 11.23], [4.841, 5.821, 9.807], [4.737, 2.256, 7.175], [5.171, 9.661, 12.699], [1.644, 3.34, 8.706], [6.424, 5.077, 6.101], [7.927, 2.28, 11.972], [10.349, 0.182, 10.16], [0.386, 4.144, 12.855], [8.866, 3.296, 11.062], [8.926, 6.031, 7.965], [8.643, 1.626, 8.903], [3.774, 10.405, 6.681], [3.016, 3.072, 15.767], [8.091, 6.736, 11.553], [4.245, 7.67, 7.912], [7.83, 5.786, 5.6], [4.994, 8.381, 10.367], [1.404, 4.589, 6.464], [10.06, 1.934, 19.566], [0.354, 8.113, 11.834], [8.938, 6.659, 6.455], [8.978, 0.225, 6.683], [5.066, 0.398, 15.072], [2.813, 1.052, 8.762], [10.435, 5.252, 10.482], [2.494, 2.33, 9.698], [8.725, 5.589, 12.508], [3.962, 4.757, 10.69], [6.747, 7.471, 12.048], [8.029, 9.513, 7.24], [0.776, 9.628, 21.047], [9.63, 1.383, 24.381], [4.382, 9.216, 23.28], [0.883, 7.777, 24.804], [6.131, 1.381, 24.381], [7.918, 8.188, 19.138], [9.63, 6.632, 24.38], [4.316, 4.088, 21.157], [2.632, 8.1, 22.987], [7.88, 9.219, 23.283], [2.631, 6.629, 24.377], [6.442, 3.99, 19.03], [0.878, 5.337, 24.747], [0.881, 3.966, 23.278], [9.635, 5.649, 20.568], [7.876, 5.339, 24.753], [1.507, 2.073, 18.649], [7.945, 9.396, 21.132], [7.882, 2.531, 24.807], [7.596, 10.056, 16.713], [6.131, 2.852, 22.992], [0.826, 7.258, 13.142], [7.882, 7.781, 24.808], [4.38, 7.778, 24.806], [7.879, 3.969, 23.281], [0.727, 4.194, 21.184], [0.599, 5.107, 17.044], [6.104, 0.009, 20.666], [7.666, 1.406, 20.433], [2.631, 2.849, 22.986], [4.379, 2.528, 24.806], [6.058, 5.182, 20.489], [7.876, 0.09, 24.756], [9.619, 0.13, 22.796], [4.47, 9.477, 21.296], [0.078, 6.608, 15.895], [0.883, 2.528, 24.805], [2.626, 0.125, 22.795], [9.493, 0.318, 20.677], [8.023, 4.204, 21.103], [0.338, 1.383, 16.98], [0.019, 2.614, 14.229], [3.046, 2.192, 17.145], [0.559, 9.086, 17.095], [7.512, 6.597, 20.316], [0.881, 9.216, 23.279], [9.63, 8.104, 22.992], [6.126, 0.129, 22.796], [0.878, 0.087, 24.748], [4.381, 3.967, 23.279], [2.628, 5.375, 22.794], [1.764, 4.193, 18.645], [10.034, 3.884, 15.853], [6.131, 6.629, 24.38], [6.125, 5.378, 22.794], [2.86, 0.064, 20.568], [9.911, 9.374, 14.864], [9.802, 7.358, 19.467], [4.381, 0.086, 24.751], [6.062, 8.0, 15.22], [6.132, 8.102, 22.992], [2.35, 2.03, 20.409], [9.618, 5.379, 22.795], [0.941, 8.572, 19.031], [8.218, 3.039, 19.264], [9.63, 2.854, 22.992], [2.631, 1.38, 24.378], [3.748, 7.449, 18.135], [4.38, 5.336, 24.75], [2.688, 7.342, 15.206], [4.306, 6.18, 19.753], [2.921, 8.661, 19.514], [7.643, 7.389, 17.38], [5.239, 0.636, 17.435], [1.258, 6.5, 20.577], [7.129, 5.558, 15.548], [4.625, 0.925, 19.659], [0.925, 8.33, 15.167], [9.09, 1.416, 15.172], [7.484, 3.441, 15.473], [9.264, 0.327, 16.826], [4.104, 9.103, 16.919], [4.462, 1.818, 13.111], [9.36, 9.784, 18.939], [9.562, 4.642, 18.808], [4.201, 7.371, 12.877], [2.598, 5.57, 13.506], [6.276, 9.391, 19.021], [1.866, 6.842, 17.959], [4.372, 8.97, 14.743], [7.824, 2.111, 17.512], [0.008, 1.339, 12.704], [2.523, 5.007, 20.485], [1.681, 0.102, 18.869], [2.653, 9.789, 14.438], [4.505, 3.187, 15.1], [2.276, 4.553, 15.953], [2.076, 2.436, 14.546]]}, "structure_after_r2SCAN": {"cell_angstrom": [10.5, 10.5, 30.0], "elements": "Si O O O O O O Si O Si O O Si O Si Si O O O O O O O Si O Si Si Si O Si O O Si O Si O O O Si Si O O O O O O Si Si O O O O O O Si Si O O O O O Si Si O O O O Si O Si O Si O Hf Hf O Hf Hf Hf O O Hf Hf O O Hf Hf O Hf O O O O O O O Hf O Hf Hf O O O Hf O O O O O O Hf O O Hf O O O Hf O O O Hf O O O Hf O Hf O O O O O O O Hf Hf O Hf Hf O O O O O La O O O U O La U O La O O O La O O U O O U O O O O O", "tags": "00010101010100010110011010101001110000010110100111100011001011001011111012222121222122121121212221111221221122111111122222211221112121211221211111111111111111111111111111", "positions_angstrom": [[4.192, 7.309, 6.314], [10.113, 2.678, 6.99], [5.676, 0.878, 5.192], [3.819, 3.212, 10.051], [7.445, 2.252, 6.698], [4.272, 4.442, 12.215], [2.158, 2.069, 6.469], [5.321, 8.224, 11.933], [2.629, 6.923, 6.087], [6.515, 6.826, 16.122], [1.363, 6.406, 8.415], [2.489, 5.402, 10.704], [7.486, 5.762, 8.649], [6.693, 7.176, 8.536], [5.198, 10.013, 6.011], [8.76, 0.315, 9.824], [8.448, 8.192, 6.448], [7.737, 5.743, 10.243], [0.986, 9.587, 12.086], [10.499, 6.681, 6.047], [5.989, 3.708, 5.324], [1.945, 1.597, 11.047], [1.219, 7.629, 10.5], [3.377, 1.341, 7.265], [6.508, 2.45, 12.492], [1.363, 6.176, 6.787], [0.687, 0.58, 11.508], [5.959, 2.256, 6.075], [5.098, 6.532, 16.852], [1.162, 3.162, 7.15], [6.44, 9.789, 7.033], [9.271, 7.934, 11.39], [1.217, 6.111, 9.974], [8.738, 3.05, 13.343], [8.837, 1.728, 7.295], [5.156, 6.067, 5.955], [8.263, 9.516, 8.851], [6.666, 4.734, 7.695], [5.213, 7.354, 9.152], [9.767, 4.497, 11.818], [4.788, 8.552, 5.408], [8.065, 0.81, 11.234], [4.861, 5.817, 9.792], [4.737, 2.256, 7.175], [5.186, 9.693, 12.63], [1.644, 3.34, 8.706], [6.424, 5.077, 6.101], [8.054, 2.312, 12.001], [10.346, 0.205, 10.166], [0.497, 4.153, 12.856], [8.925, 3.312, 11.016], [8.926, 6.031, 7.965], [8.643, 1.626, 8.903], [3.774, 10.405, 6.681], [3.132, 3.165, 15.63], [8.123, 6.739, 11.515], [4.245, 7.67, 7.912], [7.83, 5.786, 5.6], [4.999, 8.405, 10.338], [1.404, 4.589, 6.464], [10.026, 1.895, 19.105], [0.36, 8.123, 11.75], [8.938, 6.659, 6.455], [8.978, 0.225, 6.683], [5.097, 0.444, 14.941], [2.813, 1.052, 8.762], [10.466, 5.274, 10.524], [2.496, 2.333, 9.689], [8.771, 5.625, 12.497], [3.99, 4.746, 10.663], [6.784, 7.497, 11.992], [8.029, 9.513, 7.24], [0.804, 9.702, 20.813], [9.659, 1.413, 24.153], [4.411, 9.247, 23.052], [0.912, 7.808, 24.577], [6.16, 1.412, 24.154], [7.954, 8.224, 18.905], [9.659, 6.663, 24.152], [4.38, 4.091, 20.944], [2.661, 8.13, 22.76], [7.909, 9.25, 23.056], [2.66, 6.66, 24.149], [6.461, 4.095, 18.788], [0.906, 5.367, 24.519], [0.91, 3.996, 23.051], [9.648, 5.657, 20.363], [7.905, 5.369, 24.526], [1.504, 2.088, 18.318], [7.991, 9.456, 20.903], [7.911, 2.562, 24.579], [7.694, 9.999, 16.657], [6.16, 2.882, 22.764], [0.804, 7.252, 13.056], [7.911, 7.811, 24.58], [4.409, 7.808, 24.578], [7.908, 3.999, 23.054], [0.712, 4.155, 20.953], [0.59, 5.194, 16.897], [6.13, 0.044, 20.461], [7.697, 1.464, 20.19], [2.66, 2.88, 22.759], [4.408, 2.559, 24.578], [6.092, 5.244, 20.273], [7.905, 0.12, 24.528], [9.648, 0.16, 22.568], [4.482, 9.539, 21.07], [0.083, 6.694, 15.722], [0.912, 2.558, 24.577], [2.655, 0.156, 22.567], [9.5, 0.362, 20.435], [8.045, 4.233, 20.86], [0.463, 1.456, 16.421], [0.097, 2.599, 14.297], [3.125, 2.245, 16.97], [0.552, 9.171, 16.889], [7.532, 6.658, 20.122], [0.91, 9.246, 23.051], [9.658, 8.134, 22.764], [6.155, 0.159, 22.568], [0.906, 0.117, 24.521], [4.41, 3.997, 23.051], [2.656, 5.405, 22.566], [1.755, 4.221, 18.423], [10.092, 3.936, 15.777], [6.16, 6.66, 24.153], [6.154, 5.408, 22.566], [2.889, 0.141, 20.33], [9.886, 9.453, 14.689], [9.852, 7.383, 19.308], [4.41, 0.117, 24.524], [6.141, 8.085, 15.064], [6.161, 8.133, 22.764], [2.37, 2.146, 20.089], [9.647, 5.409, 22.567], [0.947, 8.626, 18.819], [8.198, 3.085, 18.983], [9.659, 2.884, 22.764], [2.66, 1.41, 24.151], [3.742, 7.478, 17.974], [4.409, 5.366, 24.522], [2.679, 7.436, 15.089], [4.278, 6.16, 19.548], [2.928, 8.727, 19.321], [7.596, 7.299, 17.232], [5.396, 0.732, 17.255], [1.372, 6.422, 20.337], [7.048, 5.58, 15.288], [4.67, 0.991, 19.466], [0.915, 8.41, 14.977], [8.919, 1.422, 15.0], [7.228, 3.447, 15.097], [9.31, 0.389, 16.616], [4.166, 9.158, 16.778], [4.43, 1.787, 13.014], [9.417, 9.791, 18.73], [9.573, 4.686, 18.597], [4.242, 7.393, 12.832], [2.599, 5.55, 13.439], [6.292, 9.396, 18.846], [1.858, 6.936, 17.756], [4.384, 8.996, 14.662], [7.67, 2.13, 17.272], [0.046, 1.33, 12.732], [2.555, 4.889, 20.268], [1.705, 0.163, 18.616], [2.668, 9.854, 14.31], [4.653, 3.234, 15.03], [2.357, 4.62, 15.83], [2.264, 2.561, 14.348]]}, "run_times": ["melt and quench of 2 cells with the learned potential PET-MAD, 64 runs (170 atoms): 2,102 to 7,234 s each on 4 vCPUs (AMD EPYC, Intel Xeon).", "r²SCAN relaxation, 128 runs (170 atoms): 391 to 4,549 s each on 16 vCPUs (AMD EPYC, Intel Xeon).", "HSE06 single point, 4 runs (170 atoms): 601 to 2,364 s each on 16 vCPUs (AMD EPYC, Intel Xeon)."]}